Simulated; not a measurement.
{"formula": "ZrSi2", "space_group": "Cmcm", "property": "relaxed structure and ground state", "method": {"name": "optB88-vdW", "program": "VASP 6.6.1", "in_general": "The crystal is relaxed with density functional theory in VASP, a plane-wave PAW code, using optB88-vdW, a nonlocal van der Waals functional, with spin. DFT starts from a learned potential's guess (PET-MAD or PET-OMat) where that lies near the starting structure, and from the starting structure too where the guess goes far. A few collinear magnetic orders are tried wherever a moment survives, and the relaxation keeps the starting symmetry unless such an order lowers it. All this is at 0 K, for perfectly ordered crystals, without zero-point energy, spin–orbit coupling or a Hubbard U. VASP gives the energies, forces and stresses, and our own optimiser moves the atoms and the cell, with the stress corrected for the finite cutoff."}, "values": {"volume_Å3_per_atom": 17.03, "density_g_per_cm3": 4.79, "formation_energy_eV_per_atom": -0.592, "band_gap_eV": 0.0, "magnetic_order": "none"}, "structure": {"cell": {"a": 3.712, "b": 14.955, "c": 3.681}, "sites": [["Zr", "4c", 0, 0.1063, 0.25], ["Si", "4c", 0, 0.4475, 0.25], ["Si", "4c", 0, 0.7496, 0.25]], "relaxed_in": "optB88-vdW", "starting_structure": "a measured one from the Crystallography Open Database", "before_relaxation": {"space_group": "Cmcm", "cell": {"a": 3.706, "b": 14.735, "c": 3.672}, "sites": [["Zr", "4c", 0, 0.1054, 0.25], ["Si", "4c", 0, 0.4478, 0.25], ["Si", "4c", 0, 0.7504, 0.25]]}}, "measured": ["Measured at an unlisted temperature: a = 3.706 Å, b = 14.735 Å and c = 3.672 Å (Zatorska et al., Journal of Alloys and Compounds 346, 154, 2002; COD 1532424). The relaxed volume is 1.9% larger. In the measured cell, the relaxed fractional coordinates put every atom within 0.02 Å of its measured place."], "notes_on_the_results": {"notes": ["Relaxed ZrSi₂: space group Cmcm, 6 atoms in the primitive cell, 17.03 Å³ per atom, 4.79 g/cm³", "Neighbours: Zr has 10 Si (4 at 2.73, 4 at 2.83 and 2 at 3.01 Å) and 6 Zr (2 at 3.67, 2 at 3.68 and 2 at 3.71 Å). Si1 has 2 Si at 2.42 Å (99° apart) and 6 Zr (4 at 2.73 and 2 at 3.01 Å). Si2 has 4 Si at 2.61 Å and 4 Zr at 2.83 Å.", "Formation energy: −0.592 eV per atom, from hcp Zr (space group P6_3/mmc) and Si (space group Fd-3m).", "Magnetism: no moments. No lower state came from starting with parallel spins.", "Band gap (optB88-vdW): none, so it is a metal. Its electrons could fill whole bands, but these overlap the next by at least 0.96 eV. The density of states at the Fermi level, averaged over about 0.1 eV, is 0.25 per eV per atom."]}, "run_times": {"this_calculation": ["VASP, optB88-vdW single point, 4 runs (6 atoms): from 29 s (280 k-points, light settings) to 53 s (448 k-points) on 16 vCPUs, summing to 2.6 min.", "The learned potential PET-OMat, finite-difference Hessian to precondition DFT's relaxation, 2 runs (6 atoms): 10 to 14 s each on 4 vCPUs (Intel Xeon).", "VASP, optB88-vdW relaxation, 2 runs (6 atoms): 98 s (216 k-points, 4 steps) and 2.2 min (448 k-points, 3 steps) on 16 vCPUs.", "VASP, optB88-vdW single point with band energies (6 atoms, 448 k-points, bands at 200 k-points): 77 s on 16 vCPUs (AMD EPYC).", "Together these used 2.1 vCPU-hours."]}}